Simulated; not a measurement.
{"formula": "BaZnPF", "space_group": "P4/nmm", "property": "dielectric response", "method": {"name": "r²SCAN perturbation theory, at 0 K", "program": "dft", "known_error": "In our tests against measurements, in r²SCAN, electronic permittivities of main-group and closed-shell compounds were typically 4% too high (65 crystals), and static ones under 20 were 4% off (85, mostly measured at room temperature)."}, "notes": ["In our tests on crystals that have gaps under 1.5 eV and no Pb or Bi, the electronic permittivity was up to 40% off.", "The indices and the reflectance, at normal incidence, hold well below the gap and above the vibrations, and the polarisability is by Clausius and Mossotti's relation. A single permittivity is a mean over directions, and the single index and the reflectance follow from the mean electronic permittivity. The principal indices are listed lowest first, and the birefringence is their spread.", "Tensors have x along a and y in the plane of a and b, and a Born tensor is that of the atom at its site's listed position, with a row for each direction of the field.", "The listed frequencies are harmonic, at Γ and transverse, with each degenerate set given once. Stability away from Γ wasn't calculated."], "values": {"static_permittivity": 15.9, "electronic_permittivity": 6.39, "ionic_permittivity": 9.49, "refractive_index": 2.53, "principal_refractive_indices": [2.12, 2.71, 2.71], "birefringence": 0.59, "reflectance_below_the_gap": 0.188, "electronic_polarisability_Å3_per_formula_unit": 12.5, "static_permittivity_tensor": [[17.4, 0, 0], [0, 17.4, 0], [0, 0, 12.8]], "electronic_permittivity_tensor": [[7.34, 0, 0], [0, 7.34, 0], [0, 0, 4.49]], "born_charges_e": [{"site": "Ba", "mean": 2.98, "tensor": [[2.65, 0, 0], [0, 2.65, 0], [0, 0, 3.63]]}, {"site": "Zn", "mean": 1.67, "tensor": [[2.26, 0, 0], [0, 2.26, 0], [0, 0, 0.48]]}, {"site": "P", "mean": -2.87, "tensor": [[-3.52, 0, 0], [0, -3.52, 0], [0, 0, -1.56]]}, {"site": "F", "mean": -1.78, "tensor": [[-1.39, 0, 0], [0, -1.39, 0], [0, 0, -2.56]]}], "infrared_active_frequencies_cm-1": [72, 100, 194, 207, 239, 320], "permittivity_that_each_adds": [0.07, 1.23, 5.77, 0.88, 1.45, 0.1], "other_optical_frequencies_cm-1": [82, 115, 130, 145, 210, 222, 273, 288], "highest_polar_longitudinal_frequency_cm-1": 366}, "structure": {"origin_choice": 2, "cell": {"a": 4.142, "c": 9.497}, "sites": [["Ba", "2c", 0.25, 0.25, 0.3312], ["Zn", "2a", 0.75, 0.25, 0], ["P", "2c", 0.25, 0.25, 0.8532], ["F", "2b", 0.75, 0.25, 0.5]], "relaxed_in": "r²SCAN", "starting_structure": "a measured one from the Crystallography Open Database"}, "ground_state": {"method": "r²SCAN", "program": "dft", "energy_above_hull_meV_per_atom": 0, "magnetic_order": "none"}, "notes_on_the_results": {"notes": ["Of the 9.49 that the ions add to the mean permittivity, 5.77 comes from the vibration at 194 cm⁻¹ (kinetic energy 79% P and 18% Zn), 1.45 from that at 239 cm⁻¹ (52% F, 24% P and 22% Zn) and 1.23 from that at 100 cm⁻¹ (39% Ba, 39% Zn and 22% P). The polar vibrations' mean frequency, weighted by what each adds and taken over inverse squares, is 170 cm⁻¹.", "The lowest optical vibration's kinetic energy is 56% Zn and 32% Ba, and the highest one's 42% P, 40% F and 14% Zn.", "The structure's symmetry forbids piezoelectricity.", "The remaining notes are on the crystal's structure and ground state.", "At its size, the gap in r²SCAN is typically 20 to 40% too narrow, by our tests, and can be under half the real one."]}, "run_times": {"this_property": ["r²SCAN DFPT Γ-point phonons, permittivity and Born charges with their ground state (8 atoms, 256 k-points, 1,024-point k-mesh for the field's response in a reduced basis): 1.7 min on 16 vCPUs (AMD EPYC)."]}}